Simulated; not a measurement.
{"material": "amorphous SiO₂/largely crystalline HfO₂ with an oxide layer of 75% Ga and 25% W", "family": "dipole layers between amorphous silica and largely crystalline hafnia", "design": {"dopant": "W", "codopant": "Ga", "share": 75}, "added_cations_1e14_per_cm2": {"Ga": 5.44, "W": 1.81}, "method": "Learned potentials made this structure. NEP89 quenched the two films, and PET-MAD relaxed them, and then, with every mass set to 25 u, melted the middle of the stack at 5000 K, held it at 3200 K for 4.5 ps, cooled it to 1400 K in 9 ps and then to 100 K, and relaxed it. r²SCAN at 500 eV (PAW, Γ point, dipole correction) then relaxed it for up to 12 steps, towards 0.12 eV/Å. Atoms tagged 0 stayed where the potentials put them, and those tagged 2 moved as one body. The undoped stacks' and crystalline oxides' values were calculated beforehand in the DFT code, with the same PAW files. A threshold shift is the vacuum step of a blank, which is the same stack with a layer of HfO₂, less this stack's.", "check_against_measurements": "This method missed its check: for six elements, differences between mean shifts were 0.32 V off, where 0.25 was allowed and predicting no change gives 0.44. That supports a large change's direction, and not its size. The other quantities are unchecked. No measured shift was compared for Ga. No measured shift was compared for W.", "limits": "There is no silicon channel, gate metal or fixed charge, and the layer was put at the interface by hand. The potentials have no explicit long-range electrostatics. PET-MAD's energies favour large dipoles more than r²SCAN's do, so it probably exaggerates differences between layers. The slab's free faces can set its gap. The melt's height is fixed by an assumed volume for each oxide, which the added thickness mostly repeats.", "note": "This is one small glass. Its step scatters from glass to glass by 0.6 to 1.2 V, depending on the layer, so only the mean of many is a prediction. A state's shares are as the DFT code divides it among the atoms, and another division would give other shares.", "zero_of_the_shifts": "The blank only adds HfO₂ to HfO₂, which should shift nothing, yet its vacuum step lies 0.26 ± 0.05 V from that of the stack with no layer, for an unknown cause. So the zero of these shifts is unsure by about that much, and those from the blank were mostly more negative than the measured ones.", "threshold_shift_of_all_cells_V": {"mean": 0.185, "standard_error": 0.071, "cells": 127, "mean_from_the_stack_with_no_layer": 0.453}, "r2SCAN": {"vacuum_step_hafnia_less_silica_eV": -2.29, "slab_gap_eV": 3.159, "highest_filled_state_shares": {"Si": 0.04, "O": 0.96, "Hf": 0.0, "Ga": 0.0, "W": 0.0}, "lowest_empty_state_shares": {"Si": 0.01, "O": 0.36, "Hf": 0.03, "Ga": 0.02, "W": 0.58}, "threshold_shift_V": 1.049, "largest_force_left_eV_per_angstrom": 0.1, "dopants": {"Ga": {"effective_coordination_number": 4.02, "oxygen_bond_angstrom": 1.866, "share_of_its_oxygens_on_Si": 0.28, "share_of_its_oxygens_on_Hf": 0.44}, "W": {"effective_coordination_number": 4.12, "oxygen_bond_angstrom": 1.826, "share_of_its_oxygens_on_Si": 0.3, "share_of_its_oxygens_on_Hf": 0.3}}, "Si_O_Si_bridges": 43, "oxygens_on_one_Si": 10, "O_O_bonds": 0}, "structure_from_the_learned_potentials": {"cell_angstrom": [10.5, 10.5, 29.0], "elements": "Si Si O O O O Si Si O Si Si Si O O Si O O O O O Si Si Si O Si Si O O Si Si O Si O O O O O Si Si O O O O O O O O O O O Si O Si O O O Si O O O Si O O O O O O O O Si Si O O O O O Hf Hf Hf O O O Hf O O O O O Hf O Hf O Hf O O O O Hf O O Hf O Hf Hf Hf O O Hf Hf O Hf O O O O O Hf O O O O O Hf Hf Hf O Hf O Hf O O O O O O Hf O O O O O Hf O Hf O O O O Ga O O O O W O Ga O Ga Ga Ga O O O W O Ga O", "tags": "11101110100010000010101010011111000100001110011001001010010111100110010111211111121212222121212112221222111211222212111221212112221111222222112111111111111111111111111", "positions_angstrom": [[3.813, 7.665, 16.396], [8.123, 1.092, 9.202], [1.92, 5.717, 9.498], [2.651, 1.291, 7.147], [2.79, 6.425, 16.328], [5.984, 4.167, 15.282], [3.817, 7.542, 12.042], [8.625, 1.405, 6.038], [8.26, 7.238, 11.978], [2.862, 2.906, 7.078], [1.826, 6.92, 8.43], [10.411, 3.842, 5.988], [3.092, 6.182, 12.591], [6.499, 3.457, 7.311], [7.624, 4.631, 7.355], [4.256, 3.054, 6.156], [7.015, 5.874, 6.531], [8.949, 10.359, 5.615], [5.462, 7.331, 12.083], [7.37, 8.236, 5.489], [9.738, 0.432, 11.876], [3.783, 0.12, 7.185], [2.3, 4.157, 9.784], [3.461, 9.398, 6.154], [6.819, 6.85, 11.258], [7.291, 8.768, 8.696], [8.755, 1.414, 7.681], [0.961, 4.395, 12.436], [0.052, 3.438, 11.476], [7.761, 4.125, 10.295], [0.495, 9.953, 12.255], [2.602, 4.614, 12.562], [2.096, 7.242, 5.284], [6.136, 8.044, 7.806], [7.091, 1.838, 5.552], [2.396, 0.798, 13.505], [9.135, 4.276, 6.901], [0.604, 6.722, 5.772], [6.324, 7.329, 6.342], [3.176, 3.6, 8.536], [3.508, 0.697, 18.051], [3.033, 8.761, 12.859], [7.518, 2.502, 9.888], [7.843, 4.937, 8.919], [9.776, 2.42, 5.406], [7.107, 7.852, 10.005], [1.591, 8.405, 9.102], [1.421, 3.504, 6.571], [3.222, 7.095, 7.607], [9.121, 4.138, 11.173], [3.409, 7.758, 6.129], [8.639, 8.682, 7.736], [8.34, 6.943, 13.533], [4.869, 7.239, 5.62], [3.652, 7.96, 10.477], [10.0, 7.893, 5.507], [8.78, 8.806, 6.088], [2.567, 10.34, 10.879], [7.026, 10.352, 8.944], [6.739, 5.206, 11.043], [2.133, 10.115, 12.454], [1.302, 4.221, 18.267], [0.912, 3.325, 10.071], [5.224, 0.85, 6.96], [3.758, 9.966, 8.646], [10.242, 1.977, 12.14], [3.194, 4.061, 11.13], [0.204, 5.249, 5.151], [0.657, 6.54, 7.389], [2.877, 9.203, 9.764], [5.748, 2.313, 6.439], [9.188, 0.478, 10.31], [3.784, 5.83, 19.593], [6.298, 2.33, 20.036], [8.012, 2.462, 23.844], [7.848, 6.129, 16.407], [7.606, 6.062, 18.446], [4.918, 4.148, 19.678], [5.038, 7.715, 19.739], [6.485, 4.373, 18.372], [3.729, 9.463, 19.967], [2.762, 5.967, 23.837], [10.243, 7.73, 19.717], [10.454, 2.465, 23.786], [8.546, 0.826, 18.404], [8.014, 5.961, 23.838], [2.756, 9.466, 23.841], [10.408, 7.718, 21.83], [9.159, 7.714, 23.416], [3.781, 7.812, 18.089], [6.572, 9.462, 22.316], [1.094, 2.452, 20.105], [9.16, 0.711, 23.418], [1.066, 5.982, 20.153], [7.685, 4.209, 22.027], [0.155, 8.517, 15.878], [1.215, 7.783, 18.31], [3.906, 0.714, 23.416], [5.158, 0.712, 21.832], [7.687, 0.71, 22.03], [2.302, 2.362, 18.359], [5.158, 7.712, 21.829], [3.906, 7.715, 23.413], [3.908, 4.214, 23.418], [10.108, 0.727, 19.76], [6.32, 9.511, 20.136], [9.032, 9.383, 19.84], [1.322, 5.967, 22.31], [7.64, 9.478, 18.277], [6.467, 7.715, 18.301], [6.572, 5.961, 22.315], [7.686, 7.714, 22.028], [5.158, 4.213, 21.833], [10.409, 0.714, 21.83], [1.046, 9.48, 20.185], [10.455, 5.966, 23.783], [2.267, 6.042, 18.236], [1.535, 2.702, 16.215], [0.999, 0.656, 18.26], [2.436, 7.718, 22.022], [2.437, 0.717, 22.025], [3.935, 3.731, 17.765], [6.571, 2.46, 22.316], [7.725, 2.644, 18.582], [1.32, 9.467, 22.311], [5.834, 10.458, 17.818], [4.909, 0.623, 19.654], [10.45, 9.467, 23.786], [1.323, 2.466, 22.313], [2.761, 2.466, 23.842], [9.306, 3.587, 15.172], [8.159, 10.068, 16.232], [9.106, 2.568, 20.126], [3.762, 2.425, 19.896], [5.197, 9.462, 23.784], [9.159, 4.211, 23.414], [5.203, 2.462, 23.79], [5.205, 5.966, 23.789], [8.007, 9.463, 23.849], [2.437, 4.216, 22.027], [6.274, 6.033, 20.212], [10.328, 4.218, 19.747], [10.409, 4.212, 21.828], [2.309, 9.532, 18.512], [3.366, 9.235, 16.181], [8.144, 8.247, 14.53], [9.079, 5.969, 19.795], [3.066, 3.773, 13.848], [7.606, 3.137, 15.308], [8.541, 10.346, 12.854], [9.005, 7.785, 17.86], [5.199, 7.312, 15.706], [9.197, 3.971, 17.974], [9.659, 7.139, 15.978], [7.5, 1.546, 14.385], [6.317, 5.98, 15.298], [7.173, 5.88, 13.746], [0.041, 3.871, 16.43], [5.062, 3.116, 16.458], [4.703, 0.051, 16.265], [4.169, 1.718, 15.62], [9.739, 6.444, 14.229], [5.853, 9.988, 14.77], [7.603, 10.255, 14.554], [6.758, 2.31, 16.82], [2.575, 2.207, 14.656], [0.206, 5.819, 16.627]]}, "structure_after_r2SCAN": {"cell_angstrom": [10.5, 10.5, 29.0], "elements": "Si Si O O O O Si Si O Si Si Si O O Si O O O O O Si Si Si O Si Si O O Si Si O Si O O O O O Si Si O O O O O O O O O O O Si O Si O O O Si O O O Si O O O O O O O O Si Si O O O O O Hf Hf Hf O O O Hf O O O O O Hf O Hf O Hf O O O O Hf O O Hf O Hf Hf Hf O O Hf Hf O Hf O O O O O Hf O O O O O Hf Hf Hf O Hf O Hf O O O O O O Hf O O O O O Hf O Hf O O O O Ga O O O O W O Ga O Ga Ga Ga O O O W O Ga O", "tags": "11101110100010000010101010011111000100001110011001001010010111100110010111211111121212222121212112221222111211222212111221212112221111222222112111111111111111111111111", "positions_angstrom": [[4.255, 7.672, 16.306], [8.152, 1.079, 9.192], [1.921, 5.721, 9.504], [2.651, 1.291, 7.147], [3.25, 6.42, 16.238], [6.381, 4.153, 15.195], [3.926, 7.525, 12.039], [8.625, 1.405, 6.038], [8.406, 7.296, 11.878], [2.862, 2.906, 7.078], [1.826, 6.92, 8.43], [10.411, 3.842, 5.988], [3.173, 6.176, 12.574], [6.499, 3.457, 7.311], [7.624, 4.631, 7.355], [4.256, 3.054, 6.156], [7.015, 5.874, 6.531], [8.949, 10.359, 5.615], [5.571, 7.309, 12.127], [7.37, 8.236, 5.489], [9.87, 0.406, 11.778], [3.783, 0.12, 7.185], [2.328, 4.173, 9.774], [3.461, 9.398, 6.154], [6.916, 6.849, 11.262], [7.291, 8.768, 8.696], [8.755, 1.414, 7.681], [1.068, 4.342, 12.446], [0.13, 3.424, 11.468], [7.836, 4.123, 10.297], [0.627, 9.961, 12.234], [2.71, 4.605, 12.534], [2.096, 7.242, 5.284], [6.136, 8.044, 7.806], [7.091, 1.838, 5.552], [2.558, 0.778, 13.5], [9.135, 4.276, 6.901], [0.604, 6.722, 5.772], [6.324, 7.329, 6.342], [3.176, 3.6, 8.536], [3.969, 0.707, 17.96], [3.158, 8.746, 12.866], [7.596, 2.495, 9.909], [7.843, 4.937, 8.919], [9.776, 2.42, 5.406], [7.108, 7.851, 10.0], [1.628, 8.385, 9.152], [1.421, 3.504, 6.571], [3.222, 7.095, 7.607], [9.212, 4.151, 11.161], [3.409, 7.758, 6.129], [8.639, 8.682, 7.736], [8.649, 6.961, 13.408], [4.869, 7.239, 5.62], [3.752, 7.943, 10.477], [10.0, 7.893, 5.507], [8.78, 8.806, 6.088], [2.688, 10.322, 10.886], [7.026, 10.352, 8.944], [6.842, 5.203, 11.081], [2.27, 10.098, 12.451], [1.749, 4.239, 18.171], [0.971, 3.306, 10.066], [5.224, 0.85, 6.96], [3.758, 9.966, 8.646], [10.305, 1.953, 12.098], [3.264, 4.073, 11.091], [0.204, 5.249, 5.151], [0.657, 6.54, 7.389], [2.94, 9.171, 9.772], [5.748, 2.313, 6.439], [9.28, 0.449, 10.236], [4.278, 5.834, 19.51], [6.782, 2.327, 19.941], [8.508, 2.464, 23.736], [8.278, 6.097, 16.306], [8.09, 6.052, 18.341], [5.394, 4.14, 19.58], [5.534, 7.719, 19.632], [6.954, 4.371, 18.286], [4.212, 9.46, 19.866], [3.258, 5.969, 23.729], [10.73, 7.733, 19.594], [10.95, 2.467, 23.679], [9.015, 0.827, 18.3], [8.51, 5.963, 23.731], [3.251, 9.468, 23.733], [10.903, 7.72, 21.722], [9.654, 7.716, 23.308], [4.268, 7.798, 17.998], [7.068, 9.464, 22.208], [1.573, 2.461, 19.999], [9.655, 0.713, 23.311], [1.561, 5.986, 20.05], [8.181, 4.211, 21.919], [0.587, 8.492, 15.706], [1.698, 7.768, 18.192], [4.402, 0.715, 23.309], [5.654, 0.714, 21.724], [8.183, 0.712, 21.922], [2.743, 2.364, 18.251], [5.654, 7.713, 21.722], [4.402, 7.717, 23.306], [4.404, 4.216, 23.31], [10.573, 0.722, 19.652], [6.811, 9.522, 20.036], [9.517, 9.374, 19.713], [1.818, 5.969, 22.202], [8.115, 9.474, 18.149], [6.956, 7.711, 18.208], [7.068, 5.963, 22.207], [8.182, 7.715, 21.92], [5.654, 4.214, 21.726], [10.905, 0.715, 21.723], [1.531, 9.471, 20.081], [10.951, 5.968, 23.676], [2.764, 6.018, 18.145], [1.91, 2.677, 16.178], [1.464, 0.64, 18.168], [2.932, 7.719, 21.914], [2.933, 0.718, 21.917], [4.367, 3.767, 17.672], [7.067, 2.461, 22.209], [8.187, 2.638, 18.475], [1.815, 9.468, 22.203], [6.267, 10.418, 17.729], [5.384, 0.62, 19.558], [10.946, 9.468, 23.678], [1.818, 2.467, 22.205], [3.257, 2.468, 23.734], [9.696, 3.513, 15.108], [8.543, 10.052, 16.138], [9.576, 2.576, 20.019], [4.24, 2.43, 19.787], [5.693, 9.464, 23.676], [9.655, 4.212, 23.306], [5.699, 2.464, 23.682], [5.7, 5.968, 23.682], [8.503, 9.464, 23.741], [2.933, 4.217, 21.919], [6.776, 6.042, 20.11], [10.795, 4.227, 19.648], [10.904, 4.213, 21.72], [2.792, 9.52, 18.405], [3.762, 9.236, 16.139], [8.478, 8.232, 14.454], [9.57, 5.981, 19.69], [3.254, 3.769, 13.794], [7.988, 3.112, 15.225], [8.668, 10.274, 12.722], [9.483, 7.768, 17.722], [5.65, 7.331, 15.635], [9.641, 3.993, 17.885], [10.087, 7.122, 15.816], [7.869, 1.518, 14.328], [6.728, 5.966, 15.229], [7.533, 5.852, 13.656], [0.442, 3.87, 16.331], [5.445, 3.104, 16.347], [5.086, 0.073, 16.21], [4.515, 1.724, 15.527], [10.086, 6.482, 14.046], [6.169, 9.984, 14.706], [7.915, 10.229, 14.473], [7.125, 2.29, 16.753], [2.881, 2.182, 14.594], [0.651, 5.801, 16.435]]}, "run_times": ["melt and quench of 2 cells with the learned potential PET-MAD, 64 runs (167 atoms): 2,090 to 6,713 s each on 4 vCPUs (AMD EPYC, Intel Xeon).", "r²SCAN relaxation, 127 runs (167 atoms): 114 to 1,337 s each on 16 vCPUs (AMD EPYC, Intel Xeon).", "HSE06 single point, 4 runs (167 atoms): 432 to 1,443 s each on 16 vCPUs (AMD EPYC, Intel Xeon)."]}